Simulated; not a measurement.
{"film": "amorphous In–Ga–Mg oxide (In:Ga:Mg = 1:1:1)", "defect": "one added H", "series": "Added H atoms in amorphous In–Ga–Mg oxide (In:Ga:Mg = 1:1:1), from site to site", "method": "Plane-wave PAW DFT in our DFT code, at the one k-point (¼, ¼, ¼) and at the film's own fixed lattice. r²SCAN found the structures, with the middle of a smooth cutoff at 330 eV in the searches and then at 540 eV. HSE06, DD-PBE0 and HISS are single points at those structures, at 510 eV. DD-PBE0 has 1/ε∞ = 0.3 of exact exchange, by the film's calculated ε∞, and HISS is a double range-separated hybrid. An even number of electrons was relaxed without spin, and then tested for a lower magnetic state in r²SCAN, but in the hybrids only at saddles with a narrow gap. \"HSE06, relaxed\" is no single point, but has each structure converged again in HSE06. At each charge DFT relaxed starting structures about the site, and for a full shell that stayed there a learned potential proposed more. The lowest form at the site was taken, which needn't be the lowest in the cell. Where hops were searched, it then settled, step by step, into any lower minimum that it reaches with its electrons kept, either over less than 0.2 eV or, if that minimum is no hop away, by a way no higher than its lowest hop. Values are for the settled form unless they say otherwise. H was searched throughout one sphere, of radius 3.5 Å about an O, so its forms lie at different places. At +1 it's a hydroxyl. At −1 it was searched as H⁻ on metal, and separately as a hydroxyl beside two electrons that metals trap within 4.2 Å of the H, and a level takes the lower of those in each method unless it says otherwise. That second search mostly began by drawing two metals together as the O between them made way, or by making room for a lone pair on any Sn, Sb or Ge. It had no learned potential, hops or settling, so how fast its form arises is unknown, and charge 0 wasn't started from it. A formation energy has the Fermi level at the conduction edge, counts O from ½O₂ and H from ½H₂ at rest, and has Kumagai and Oba's correction for a charge's images. A level (q/q′) is the Fermi level at which those charges tie. Levels are counted from the same method's conduction edge in the perfect cell, with its atoms at rest, so a negative one is in the gap and a positive one in the band. That edge is at Γ, from a 2×2×2 mesh. Electrons that spread over more than a quarter of the atoms are the band's, and give no value. Atoms' shares and charges, lengths and harmonic wavenumbers are r²SCAN's. A free energy adds the ideal gas and three modes for each atom that comes or goes, and no other change in the film's vibrations or edges. To see whether the glass itself had relaxed, each full shell's form was undone, with any missing O put back in the best of up to 25 holes. A form one hop away wasn't, and may include such a gain. It's the end of one of the lowest few hops, and others may end lower. A metal counts as bonded to O and to H within 2.65 and 2.45 Å for In, 2.35 and 2.2 Å for Ga and 2.65 and 2.45 Å for Mg. A bond to O is broken or made if it passes that by 0.15 Å on both sides. Coordinates are in Å from the O, the vacant site, the H or the middle of two H.", "film's_making": "The film is modelled by 6 cubic and periodic cells of 154 atoms, with no surface and no hydrogen of their own. They're fully oxidised (In at +3, Ga at +3, Mg at +2), so no cation dopes them, and they have no carriers. A learned potential cooled each from a melt, at 30 K/ps from 1,900 to 700 K, at no pressure. Its cations began mixed at random, and cells so small can't show whether they would separate. r²SCAN relaxed the cells to zero pressure, though a cube keeps a shear stress, mostly of 1 to 2 GPa, and aged them: it put a vacancy (neutral, and +2) or a proton at each O, or a hydride beside each metal atom, relaxed, undid that and relaxed again, and kept forms that were over 0.04 eV lower with no O–O or metal–metal bond. A wider search can still find lower ones. A sputtered or ALD film isn't made so, and its structure may differ.", "known_errors": "A random sample of defects was repeated, across some tens of amorphous oxides of In or Sn with various other cations. At the same structures, 34 r²SCAN levels differed in VASP by 0.03 eV, and 70 formation energies by 0.05 (root mean squares; 2 and 4% of the gap). From each method's conduction edge, 136 levels lay on average 0.53 eV higher in r²SCAN than in the RPA with G₀W₀'s edge, and 0.38 higher in HSE06 (20 and 14% of G₀W₀'s gap). DD-PBE0's and HISS's differed from the RPA's by 2 and 4% of it (root mean squares), though their gaps are 19 and 23% wider. None of those was a one-electron level, or that of a hydroxyl's own search. At 16 sites in ten oxides with other cations than In, Ga and Zn, about 50% more starts were added to r²SCAN's search for a hydroxyl at −1. Fourteen kept their energy within 0.05 eV. One came out 0.09 eV higher, and one 0.74 lower, which lowers its level by about a third of r²SCAN's gap. The following tests are of the same methods in amorphous In–Ga–Zn oxides. At 34 sites r²SCAN's search was repeated with twice the effort and another seed. Of their 60 forms, 49 kept their energy within 0.05 eV. Seven came out lower, by up to 0.4 eV (about 30% of r²SCAN's gap), and four higher, by up to 0.75. Forms in five compositions were relaxed again in cells eight times as large, in r²SCAN at the lower cutoff and with no new search. Some bare vacancies then gave their electrons to the band, and fell by 0.4 to 1.5 eV (30% of r²SCAN's gap or more), so the small cell can hold forms that a film wouldn't. They were all three neutral ones whose filled level lay within 0.3 eV of the conduction edge, three of 13 from there to 0.7, and seven of nine at +1 within 0.6, but none of 13 deeper forms. With electrons kept at the defect, 39 levels moved by 0.05 eV (root mean square; 4% of that gap), and 81 formation energies by 0.06, but 20 others, in which more than five atoms move over 0.5 Å, by 0.18 (15%). Those tests were made before the hydroxyl was searched at −1. With about twice the starts its energy stayed within 0.05 eV at 17 of 24 sites, fell at six, by up to 0.3 eV (about 25% of r²SCAN's gap), and rose at one, by 0.4. A site then also starts from the whole cell's other minima, which lowered about one in eight, by a median of 0.3 eV and up to 1.2. Others may be missed by as much. In cells eight times as large, 20 forms with two electrons trapped beside one H were relaxed again too. Five of the nine whose filled level lay over r²SCAN's conduction edge or within 0.3 eV of it gave them to the band, but none of 11 deeper ones. With their electrons kept, their levels moved by 0.05 eV (root mean square; 3% of r²SCAN's gap). With the hydroxyl, 13 r²SCAN levels differed in VASP by 0.02 eV (2% of the gap), and 11 lay on average 0.57 eV over the RPA's, HSE06's 0.36 over, DD-PBE0's 0.04 under and HISS's 0.06 over (19, 12, 1 and 2% of G₀W₀'s gap). The correction for images puts its whole charge at the H, which by a model of two point charges lowers its level by about 0.02 eV.", "lab_check": "Nothing that this method gives for defects in this film has been checked against measurements. Against six measured amorphous oxides with Sn or Mg, HSE06's gaps were on average 31% too narrow, and HISS's and DD-PBE0's 12 and 15% off (root mean squares). What follows is of the same method in oxides of In, Ga and Zn alone. We found no measured thermodynamic level or formation energy of this defect in an amorphous film, so those and their trends with composition are unchecked. r²SCAN and HSE06 make H a shallow donor in crystalline ZnO, In₂O₃ and β-Ga₂O₃, as H or muonium is observed to be, while DD-PBE0 and HISS put its (+1/−1) level 0.3 eV under β-Ga₂O₃'s conduction edge. In dense amorphous InGaZnO₄ each method makes the lowest H⁺ stabler than the lowest H⁻ up to the conduction edge, in all eight cells, and in HSE06 no neutral atom was stable at any of 58 sites, as measured carriers and muons imply. A hydroxyl beside two trapped electrons, which was searched after that check, is stabler than the cell's lowest H⁺ at the edge in one of them in DD-PBE0 and HISS, and in none in r²SCAN or HSE06. With no bar set, H⁻'s filled level there (at the 50 or so sites where it stood out from the valence band) was on average 27% shallower in HSE06 than a measured state that grows with H but may be OH's, and 3 to 6% deeper in HISS and DD-PBE0. Five of hydrogen's harmonic wavenumbers in crystalline ZnO and In₂O₃ were 5.3% from measured ones in r²SCAN (root mean square, with the stretches' anharmonicity taken out), which just misses our bar of 5%. HSE06's gap of amorphous InGaZnO₄ is 21% under measured ones, and DD-PBE0's and HISS's are 8 to 9% over.", "cell": {"atoms": "In22 Ga22 Mg22 O88", "side_Å": 12.36, "film's_density_g/cm³": 5.2}, "site": "cell 3, site 140, an O that was chosen at random, apart from its cell's others", "cell's_gap_eV": {"r²SCAN": 1.84, "HSE06": 2.85, "DD-PBE0": 4.04, "HISS": 3.78, "HSE06, relaxed": 2.89}, "calculated_static_permittivity_in_the_correction": 12.0, "charges": [{"charge": "+1", "starting_structures": "56, of which 10 went to another place or bonding", "hydrogen_is": "a hydroxyl", "hydrogen": [{"nearest_O_Å": 0.987, "next_O_Å": 1.72, "between_those_O_Å": 2.6, "nearest_O's_metals": "Mg at 2.18 Å (5 O), Mg at 2.25 Å (5 O), In at 2.26 Å (6 O), In at 2.45 Å (6 O)", "Bader_charge_e": 0.6}], "from_the_chosen_site_Å": 2.82, "film's_change": {"furthest_move": "Ga by 1.40 Å", "move_over_0.5_Å": "1 Ga, 1 In and 2 O", "bonds_broken": "1 In–O, 2 Ga–O and 1 Mg–O", "bonds_made": "2 In–O and 3 Ga–O"}, "atoms_within_3.5_Å_xyz": "H 0.00 0.00 0.00; O 0.09 0.29 -0.94; O -0.28 0.46 1.63; Mg 2.18 0.89 -0.79; Ga 1.29 -0.42 2.13; Mg -2.10 0.10 -1.43; In -0.34 2.54 -0.07; O 2.58 -0.38 0.73; In 0.54 -1.31 -2.47; O 1.67 2.39 0.38; O 0.74 -2.71 -0.89; Mg -2.00 -0.29 2.39; O -2.42 1.93 -0.64; O 1.33 -2.31 2.01; O -1.58 -1.56 -2.50", "H's_wavenumbers_cm⁻¹": [3306, 1086, 854], "formation_energy_eV": {"r²SCAN": -0.3, "HSE06": -0.21, "DD-PBE0": 0.24, "HISS": 0.08, "HSE06, relaxed": -0.15}, "of_which_the_images'_correction_in_r²SCAN_eV": 0.08}, {"charge": "0", "searched_without": "any start from the hydroxyl beside trapped electrons, which with one electron may be a form too, and the lowest", "starting_structures": "2, of which 2 gave electrons to the conduction band", "no_form": "r²SCAN found none here, and the hybrids weren't tried."}, {"charge": "−1", "searched_as": "H⁻ on metal", "starting_structures": "45, of which 17 went to another place or bonding and 4 gave electrons to the conduction band", "hydrogen_is": "H on metal", "hydrogen": [{"nearest_O_Å": 2.371, "its_metals": "Ga at 1.58 Å (4 O), Mg at 2.34 Å (6 O), Mg at 2.38 Å (4 O)", "Bader_charge_e": -0.49}], "from_the_chosen_site_Å": 2.65, "film's_change": {"furthest_move": "O by 0.56 Å", "move_over_0.5_Å": "1 O", "bonds_made": "1 Mg–O"}, "atoms_within_3.5_Å_xyz": "H 0.00 0.00 0.00; Ga -0.38 -0.87 -1.27; Mg -1.89 1.32 0.43; O 1.65 -0.78 1.51; Mg 0.77 0.87 2.08; O 0.07 2.28 0.81; O -2.16 0.01 -1.25; O 1.62 -1.11 -1.78; O -2.15 -0.43 1.62; O 0.65 1.77 -2.03; O -0.10 -2.69 -0.69; Ga 1.43 2.47 -0.52; In 1.54 -2.73 0.81; O -0.61 -0.51 -3.19; In -1.39 1.93 -2.41; Mg -3.32 -0.88 0.00; Mg 1.25 0.29 -3.25; In 3.34 -0.24 -1.01", "H's_wavenumbers_cm⁻¹": [1838, 907, 662], "highest_filled_Kohn–Sham_level_with_over_8%_on_H,_where_near_or_over_the_valence_edge_eV": {"r²SCAN": -1.5, "HSE06": -2.33, "DD-PBE0": -3.45, "HISS": -3.12, "HSE06, relaxed": -2.43}, "formation_energy_eV": {"r²SCAN": 1.15, "HSE06": 0.98, "DD-PBE0": 0.47, "HISS": 0.6, "HSE06, relaxed": 0.94}, "of_which_the_images'_correction_in_r²SCAN_eV": 0.13, "a_lower_form_one_hop_away": {"hop": "H moves among the metals", "barrier_in_r²SCAN_eV": 0.23, "formation_energy_eV": {"r²SCAN": 0.81, "HSE06": 0.82, "DD-PBE0": 0.37, "HISS": 0.63, "HSE06, relaxed": 0.77}}, "to_add_for_a_free_energy_eV": {"for its H, against 0.05 bar of H₂": {"100 °C": 0.33, "250 °C": 0.45}}}, {"charge": "−1", "searched_as": "a hydroxyl beside two trapped electrons", "starting_structures": "77, of which 8 trapped their charge elsewhere in the film, 15 went to another place or bonding and 22 gave electrons to the conduction band", "hydrogen_is": "a hydroxyl", "hydrogen": [{"nearest_O_Å": 0.986, "next_O_Å": 1.78, "between_those_O_Å": 2.75, "nearest_O's_metals": "Mg at 1.96 Å (5 O), In at 2.08 Å (6 O)", "Bader_charge_e": 0.59}], "trapped_electrons": {"of_the_highest_filled_level": "In with 4 O has 21% (and gains 0.68 e), Ga with 3 O has 16% (and gains 0.50 e)", "closest_of_those_metals": "In–Ga at 2.68 Å, against 3.30 in the perfect film"}, "from_the_chosen_site_Å": 1.44, "film's_change": {"furthest_move": "O by 2.00 Å", "move_over_0.5_Å": "2 O, 2 In, 1 Ga and 1 Mg", "bonds_broken": "2 In–O and 1 Ga–O", "bonds_made": "1 In–O and 1 Mg–O"}, "atoms_within_3.5_Å_xyz": "H 0.00 0.00 0.00; O -0.22 -0.72 0.64; O 0.13 1.45 -1.03; Ga -0.08 2.26 0.64; Mg 0.37 -2.36 -0.24; In -2.29 -0.64 0.73; O -1.85 1.74 0.70; O -2.28 -0.39 -1.43; Ga 1.35 0.82 -2.27; O 0.87 1.77 2.11; Mg -2.09 1.59 -1.25; O 2.30 -1.89 0.29; O 0.45 -0.64 -3.12; Ga 0.99 0.16 3.07; O 3.00 0.51 -1.48", "H's_wavenumbers_cm⁻¹": [3288, 1119, 872], "trapped_electrons'_Kohn–Sham_level_eV": {"r²SCAN": -1.07, "HSE06": -1.73, "DD-PBE0": -2.78, "HISS": -2.32, "HSE06, relaxed": -1.79}, "formation_energy_eV": {"r²SCAN": 0.99, "HSE06": 0.76, "DD-PBE0": 0.31, "HISS": 0.56, "HSE06, relaxed": 0.71}, "of_which_the_images'_correction_in_r²SCAN_eV": 0.08, "relaxed_at_+1,_in_r²SCAN_at_the_lower_cutoff": {"over_the_form_given_at_+1_eV": 1.15, "film's_furthest_atom_from_its_first_place_Å": 1.27}}], "level_(+1/−1)_from_the_conduction_edge_eV": {"r²SCAN": 0.65, "HSE06": 0.49, "DD-PBE0": 0.03, "HISS": 0.24, "HSE06, relaxed": 0.43}, "that_level_with_each_form_at_−1_eV": {"searched as H⁻ on metal": {"r²SCAN": 0.72, "HSE06": 0.6, "DD-PBE0": 0.12, "HISS": 0.26, "HSE06, relaxed": 0.55}, "searched as a hydroxyl beside two trapped electrons": {"r²SCAN": 0.65, "HSE06": 0.49, "DD-PBE0": 0.03, "HISS": 0.24, "HSE06, relaxed": 0.43}}, "that_level_with_the_lower_forms_one_hop_away_eV": {"r²SCAN": 0.55, "HSE06": 0.49, "DD-PBE0": 0.03, "HISS": 0.24, "HSE06, relaxed": 0.43}, "stable_charge_at_the_conduction_edge,_before_any_hop": {"r²SCAN": "+1", "HSE06": "+1", "DD-PBE0": "+1", "HISS": "+1", "HSE06, relaxed": "+1"}, "those_methods_agree_on_it": true, "notes": ["At charge +1, the film doesn't go back once the defect is undone, but in r²SCAN stays 0.57 eV over where it began.", "In the second form at −1, the film doesn't go back once the defect is undone, but in r²SCAN stays 0.70 eV over where it began."], "note_on_the_runs": "A run of rough relaxations has up to four, with the time of all and the steps of the longest.", "run_times": ["rough r²SCAN relaxations of a search, in our DFT code, 55 runs (154 to 155 atoms): 71 to 2,597 s each on 4 vCPUs (AMD EPYC, AMD EPYC 9755, Intel Xeon).", "relaxations with a learned potential, and not DFT, 2 runs (155 atoms): 6 to 7 s each on one shared H100.", "r²SCAN relaxation and single point, in our DFT code, 6 runs (154 to 155 atoms): 128 to 308 s each on 8 vCPUs (AMD EPYC, AMD EPYC 9755, Intel Xeon).", "single points in HSE06, DD-PBE0, HISS, with the search for lower states, in our DFT code, 3 runs (154 to 155 atoms): 36 to 37 s each on one H100.", "HSE06 relaxation and single point, in our DFT code, 3 runs (154 to 155 atoms): 21 to 26 s each on one H100.", "r²SCAN force constants by finite differences, in our DFT code, 3 runs (155 atoms): 190 to 447 s each on 8 vCPUs (AMD EPYC, AMD EPYC 9755).", "single points in HSE06, DD-PBE0, HISS, with the search for lower states, in our DFT code (155 atoms): 951 s on 16 vCPUs (Intel Xeon 6975P-C).", "HSE06 relaxation and single point, in our DFT code (155 atoms): 529 s on 16 vCPUs (AMD EPYC 9755).", "the molecule H₂ in each method, in our DFT code (2 atoms): 104 s on 8 vCPUs (AMD EPYC).", "single points in r²SCAN, HSE06, DD-PBE0, HISS, with the search for lower states, in our DFT code (154 atoms): 2,891 s on 32 vCPUs (Intel Xeon).", "single points in HSE06, with the search for lower states, in our DFT code (154 atoms): 749 s on 32 vCPUs (AMD EPYC)."]}